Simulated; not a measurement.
{"formula": "Tl4VBr7", "space_group": "C2/m", "property": "altermagnetism and spin splitting", "method": {"name": "r²SCAN+U+rVV10 (U = 1 eV on V)", "program": "dft", "known_error": "Its classing of a given order agreed with a second analysis for all 137 antiferromagnets in our tests, so it is as sure as the calculated order and structure."}, "notes": ["The values leave out spin–orbit coupling.", "The remaining notes are on the crystal's structure and ground state.", "In our tests on five chlorides and bromides, the gap in r²SCAN with a U was up to 1.5 eV too narrow.", "r²SCAN+U+rVV10 can choose the wrong magnetic order, or give one to a crystal that really has none."], "values": {"is_altermagnet": false, "largest_spin_moment_within_a_sphere_μB": 1.87}, "structure": {"cell": {"a": 20.586, "b": 5.215, "c": 7.407, "beta": 104.77}, "sites": [["Tl", "4i", 0.3178, 0, 0.7633], ["Tl", "4i", 0.4232, 0, 0.3575], ["V", "2a", 0, 0, 0], ["Br", "2b", 0, 0.5, 0], ["Br", "4i", 0.0669, 0, 0.3372], ["Br", "4i", 0.1099, 0, 0.9062], ["Br", "4i", 0.2749, 0, 0.3109]], "relaxed_in": "r²SCAN+U+rVV10 (U = 1 eV on V)", "starting_structure": "a calculated one from the Alexandria database"}, "ground_state": {"method": "r²SCAN+U+rVV10", "program": "dft", "energy_above_hull_meV_per_atom": 39, "magnetic_order": "antiferromagnetic"}, "notes_on_the_results": {"notes": ["In the calculated order, spins are opposed in all of the V–V pairs at 5.21 Å and in all at 7.41 Å. The real crystal's pattern can be another.", "It isn't an altermagnet, since a translation takes one spin's atoms to the other's, which makes the two spins' bands the same at every k-point. None of the orders that were searched is one."]}}